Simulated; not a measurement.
{"series": "Scattering at AuAl2(110), under a thin layer or a sheet", "what_changes": "the layer", "about": "These values are gathered from the members' own records, and the series may have further members that aren't given here. A pair of members is compared in the methods that have both. The methods disagree on it if two put it in opposite orders, each by more than any stated margin, and it's otherwise too close to tell if one is within that margin. Signs are counted likewise. A percentage is null where the mean size is within the margin. Agreement between methods doesn't show that they're right.", "quantities": [{"quantity": "drift_lost", "methods_and_checks": ["Plane-wave PAW DFT in the DFT code gave the probabilities with which the face reflects each Bloch state at the Fermi level of a half-infinite crystal into each other one. Boltzmann's equation then gave what that costs a current along the face, with the crystal's own band velocities and one mean free path for all states. Nothing is fitted. Structures were relaxed in r²SCAN (with rVV10 under a sheet), in cells about 1 nm wide, but for steps and ordered layers. A learned potential first relaxed any defects and roughness, and annealed or melted any cover that was laid at random, which may have ordered. All methods share those structures. Faces and their endings were chosen by their geometry, and not by their energies. drift_lost is 0 for a face that keeps every electron's velocity along it, and 1 for a diffuse one, and it passes 1 where electrons are turned back. One minus it is the specularity that gives a thick film the same resistivity under Fuchs' boundary condition on this crystal's own Fermi surface. That isn't the one that the free-electron formula would fit, nor the share that keeps its wavevector. The added resistivity times the thickness is for one such face on a film that is much thicker than the mean free path, and doesn't depend on that path. Both are means over the current's directions in the face, unless one is named. A point defect's cross-section is the rise in drift_lost over the flat bare face's, times the area for each defect. The atoms are frozen. Left out are roughness on scales beyond the cell, any conduction by surface states or by a covering layer itself, collisions while an electron lingers at the face, and a thin film's own quantised bands. This method missed its lab check. The main method differed from 14 measured rises in resistivity of thin single-crystal films, of 6 elemental metals, by a factor of 1.8 on average (all too low), with a guessed roughness or cover and the other face diffuse. In the one magnet it was over fourfold too low. It differed from 12 measured effects of covering or roughening a face by a factor of 2.0 on average, and on differences between one metal's covers did hardly better than predicting none. Nearly all of those measurements are from one laboratory. No compound has a firm check. Earlier calculations of scattering at faces missed too. For adsorbates in eight small cells, a cutoff of 570 eV, a thicker slab and a denser self-consistent mesh each moved drift_lost by at most 1.5%, four times the summed k-points by at most 3% (but one bare face's by 7%), and a deeper and finer relaxation by at most 6%. Cells 1.5 times as wide moved it by at most 3% for four rough faces and by +13% for an oxidised one, and raised four lone adsorbates' cross-sections by 0 to 23%. A smearing of 0.2 eV can itself change a face's reflections. Quantum wave packets, in tight-binding models fitted to DFT, were run on wide unrelaxed films 4 to 10 nm thick, with a lifetime of 15 fs. Their rise over the bulk's resistivity was the following multiple of this model's for the same finite film: 1.07 to 1.4 for rough Cu(111) and Cu(100), 1.4 to 1.6 for rough Rh(111), 1.6 to 2.4 for rough Mo(100), 0.8 to 0.9 for flat Cu(111), 1.2 to 1.3 for flat Rh(111), and 1.6 to 1.9 for flat Mo(100). On flat Cu(100) they gave a rise of 2 to 4%, where this model gives under 0.5%."], "members": [{"member": "flat and bare", "note": "In this cell the flat bare face is reconstructed, with its outermost atoms 0.11 Å rms off the crystal's period. It may differ in another cell or when warm.", "r²SCAN": 0.285, "PBEsol": 0.289, "LAK": 0.281, "PBEsol+SOC": 0.271}, {"member": "a thin quenched layer of SiO2", "note": "In this cell the flat bare face is reconstructed, with its outermost atoms 0.11 Å rms off the crystal's period. It may differ in another cell or when warm.", "r²SCAN": 0.827, "PBEsol": 0.834, "LAK": 0.825, "PBEsol+SOC": 0.817}, {"member": "a thin quenched layer of TiN", "note": "In this cell the flat bare face is reconstructed, with its outermost atoms 0.11 Å rms off the crystal's period. It may differ in another cell or when warm. So thin a layer of TiN can crystallise as it cools, and its scattering then hangs on how its count of atoms fits the cell. Sample 1 of the layer is at least partly crystalline: in its most ordered slice of 16 heavy atoms, the strongest Bragg peak off the normal is 0.76 of the way from that of random places to a lattice's. Sample 2 of the layer is at least partly crystalline: in its most ordered slice of 16 heavy atoms, the strongest Bragg peak off the normal is 0.87 of the way from that of random places to a lattice's.", "r²SCAN": 0.923, "PBEsol": 0.926, "LAK": 0.927, "PBEsol+SOC": 0.895}], "agreement": {"margin": 0.02, "all methods": {"on_each_member's_sign": {"agree": 3, "disagree": 0}, "on_each_pair's_order": {"agree": 3, "disagree": 0}}, "PBEsol against r²SCAN": {"on_each_member's_sign": {"agree": 3, "disagree": 0}, "on_each_pair's_order": {"agree": 3, "disagree": 0}, "mean_difference": 0.00467, "mean_absolute_difference_as_percent_of_the_mean_size": 0.7, "mean_absolute_difference_in_changes_between_members_as_percent_of_their_mean_size": 0.6}, "LAK against r²SCAN": {"on_each_member's_sign": {"agree": 3, "disagree": 0}, "on_each_pair's_order": {"agree": 3, "disagree": 0}, "mean_difference": -0.000667, "mean_absolute_difference_as_percent_of_the_mean_size": 0.5, "mean_absolute_difference_in_changes_between_members_as_percent_of_their_mean_size": 1.3}, "PBEsol+SOC against r²SCAN": {"on_each_member's_sign": {"agree": 3, "disagree": 0}, "on_each_pair's_order": {"agree": 3, "disagree": 0}, "mean_difference": -0.0173, "mean_absolute_difference_as_percent_of_the_mean_size": 2.6, "mean_absolute_difference_in_changes_between_members_as_percent_of_their_mean_size": 2.8}}}]}